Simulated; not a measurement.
{"material": "AlN with B on 25% of the cation sites, with the dopants filling adjacent basal planes in turn, stress-free", "wanted": "its permittivity, stiffness and piezoelectric constants", "series": ["AlN with 12 B on cation sites, in a cell of 48 formula units, stress-free: the dopants' arrangement changes", "AlN with 12 X on cation sites, in a cell of 48 formula units, with the dopants filling adjacent basal planes in turn, stress-free: the element X changes", "AlN with n B on cation sites, in a cell of 48 formula units, with the dopants filling adjacent basal planes in turn, stress-free: the number n changes"], "method": "Plane-wave PAW DFT in our DFT code, at 0 K, in a neutral periodic cell of 48 formula units, Al36B12N48, with a smooth cutoff centred at 570 eV (510 in HSE06). Structures were searched with the learned potential PET-MAD, and relaxed on the forces of r²SCAN+rVV10. The cell's a and c are relaxed, and it keeps its hexagonal shape. Values in r²SCAN, PBEsol, LDA and HSE06 are each relaxed again in that functional, on its own lattice. Gaps are between the last filled and the first empty level on four k-points that include Γ, after a search for lower electronic states. Optical permittivities and Born charges are by perturbation theory, on k-points that our DFT code refines. The ions' harmonic response, the stiffness and the Berry phases are by finite differences on the k-point (¼, ¼, ¼), and in HSE06 on those four points.", "definitions": "Permittivities are relative and at fixed strain, stiffnesses are at fixed field, and piezoelectric constants are the proper ones. All are those of one domain, with no part from moving walls, hopping defects or a change of phase. Axis 3 is c, from a cation to the anion that it bonds along c, and the tensors are averaged about it. d33f = e33/C33 and e31f = e31 − e33·C13/C33 are a clamped film's, kt² = e33²/(e33² + ε₀·ε33·C33), and the sound speed is the longitudinal one at open circuit. The effective polar frequency is that at which one vibration with all the Born charges' strength would give the ions' part of the permittivity. The shifts are means along axis 3, for a field or a strain along it, and linearity is tested only there. Coordinations are Hoppe's effective ones.", "known_errors": ["Mean errors of r²SCAN+rVV10 against measurements at room temperature, with marks that were set beforehand: undoped wurtzites' stiffness, 5% on 15 values (mark 10%); undoped wurtzites' piezoelectric constants, 17% on 6 values (mark 20%); undoped wurtzites' static permittivity, 8% on 5 values (mark 15%); AlScN's stiffness, 5% on 14 values (mark 10%) and 8% on 6 changes with doping (mark 50%); AlScN's piezoelectric constants e, 10% on 11 values (mark 20%) and 22% on 2 changes with doping (mark 50%); AlScN's piezoelectric constants d, 13% on 7 values (mark 30%); d33 in wurtzite alloys other than AlScN, 57% on 4 values (mark 30%), which misses; their gain in d33, 37% on 6 changes with doping (mark 50%); AlN alloys' coupling, 36% on 7 values (mark 30%) and 65% on 2 changes with doping (mark 50%), which misses; AlN alloys' sound speed, 6% on 5 values (mark 7%) and 20% on 3 changes with doping (mark 50%); AlN alloys' static permittivity, 19% on 8 values (mark 20%); wurtzites' optical permittivity, 12% on 11 values (mark 10%) and 37% on 5 changes with doping (mark 50%), which misses.", "For AlN and its alloys alone, the sizes were off by these amounts: static permittivity −35 to +15% (9 values); constants e −13 to +24% (14 values); constants d −22 to +28% (9 values); coupling −4 to +94% (7 values); stiffness −16 to +14% (19 values); optical permittivity −6 to −3% (3 values).", "Most alloys' measured values are films' or resonators', and laboratories differ by up to about half, so that error may not all be the method's. Strained films, GaN's piezoelectric constants and hosts other than AlN, GaN and ZnO weren't checked against measurements.", "Against denser k-meshes, in three alloys, the semilocal permittivities, stiffnesses and e33 moved by 0.2% at most, and the shears' e by under 2%.", "In 8 polar cells VASP, along our DFT code's patterns of shifts, differed on average by 12.6% in the ions' part of ε33, 1.2% in e33 and 0.3% in C33.", "In 12 nitride alloys, the standard deviation between two or three quasi-random arrangements was 0 to 8% in e33, 1 to 12% in d33f and 0 to 5% in ε33."], "phases": {"wurtzite": {"static_permittivity_33": {"r²SCAN+rVV10": 8.94, "r²SCAN": 8.96, "PBEsol": 9.56, "LDA": 9.32, "HSE06": 8.88}, "static_permittivity_11": {"r²SCAN+rVV10": 8.0, "r²SCAN": 8.0, "PBEsol": 8.57, "LDA": 8.43, "HSE06": 7.91}, "optical_permittivity_33": {"r²SCAN+rVV10": 4.35, "r²SCAN": 4.33, "PBEsol": 4.73, "LDA": 4.65, "HSE06": 4.25}, "optical_permittivity_11": {"r²SCAN+rVV10": 4.26, "r²SCAN": 4.24, "PBEsol": 4.64, "LDA": 4.58, "HSE06": 4.16}, "e33_C_per_m2": {"r²SCAN+rVV10": 1.36, "r²SCAN": 1.33, "PBEsol": 1.44, "LDA": 1.49, "HSE06": 1.4}, "e31_C_per_m2": {"r²SCAN+rVV10": -0.43, "r²SCAN": -0.42, "PBEsol": -0.47, "LDA": -0.48, "HSE06": -0.44}, "e15_C_per_m2": {"r²SCAN+rVV10": -0.38, "r²SCAN": -0.36, "PBEsol": -0.41, "LDA": -0.42, "HSE06": -0.38}, "d33_pm_per_V": {"r²SCAN+rVV10": 4.4, "r²SCAN": 4.3, "PBEsol": 5.1, "LDA": 5.1, "HSE06": 4.5}, "d31_pm_per_V": {"r²SCAN+rVV10": -2.0, "r²SCAN": -1.9, "PBEsol": -2.4, "LDA": -2.4, "HSE06": -2.0}, "d15_pm_per_V": {"r²SCAN+rVV10": -3.3, "r²SCAN": -3.1, "PBEsol": -4.0, "LDA": -4.0, "HSE06": -3.3}, "d33f_pm_per_V": {"r²SCAN+rVV10": 3.26, "r²SCAN": 3.21, "PBEsol": 3.72, "LDA": 3.66, "HSE06": 3.39}, "e31f_C_per_m2": {"r²SCAN+rVV10": -0.81, "r²SCAN": -0.78, "PBEsol": -0.89, "LDA": -0.92, "HSE06": -0.83}, "thickness_coupling_kt2_percent": {"r²SCAN+rVV10": 5.3, "r²SCAN": 5.1, "PBEsol": 5.9, "LDA": 6.2, "HSE06": 5.7}, "C33_GPa": {"r²SCAN+rVV10": 418, "r²SCAN": 416, "PBEsol": 388, "LDA": 406, "HSE06": 414}, "C11_GPa": {"r²SCAN+rVV10": 358, "r²SCAN": 357, "PBEsol": 330, "LDA": 345, "HSE06": 357}, "C12_GPa": {"r²SCAN+rVV10": 116, "r²SCAN": 114, "PBEsol": 112, "LDA": 118, "HSE06": 116}, "C13_GPa": {"r²SCAN+rVV10": 116, "r²SCAN": 113, "PBEsol": 114, "LDA": 121, "HSE06": 117}, "C44_GPa": {"r²SCAN+rVV10": 114, "r²SCAN": 115, "PBEsol": 103, "LDA": 107, "HSE06": 115}, "sound_speed_along_c_km_per_s": {"r²SCAN+rVV10": 11.86, "r²SCAN": 11.84, "PBEsol": 11.5, "LDA": 11.65, "HSE06": 11.83}, "gap_eV": {"r²SCAN+rVV10": 3.91, "r²SCAN": 3.93, "PBEsol": 3.27, "LDA": 3.26, "HSE06": 4.77}, "lattice_constants_A": {"r²SCAN+rVV10": [3.091, 4.723], "r²SCAN": [3.096, 4.727], "PBEsol": [3.1, 4.732], "LDA": [3.074, 4.699], "HSE06": [3.094, 4.715]}, "what_explains_them_in_r²SCAN+rVV10": {"c_over_a": 1.528, "mean_u": 0.3713, "least_and_most_buckling_of_a_column_A": [0.49, 0.73], "volume_per_cation_site_A3": 19.54, "density_g_per_cm3": 3.14, "by_element": {"B": {"coordination": 3.0, "bond_A": 1.479, "bader_charge_e": 2.28, "born_charge_11_33_e": [2.11, 2.07], "shift_against_N_pm_per_MV_per_cm": 0.1, "shift_against_N_pm_per_percent_of_strain": 0.38}, "Al": {"coordination": 4.0, "bond_A": 1.887, "bader_charge_e": 2.5, "born_charge_11_33_e": [2.56, 2.81], "shift_against_N_pm_per_MV_per_cm": 0.21, "shift_against_N_pm_per_percent_of_strain": 0.98}, "N": {"coordination": 3.1, "bond_A": 1.724, "bader_charge_e": -2.45, "born_charge_11_33_e": [-2.45, -2.62]}}, "largest_shear_stress_that_the_held_shape_leaves_GPa": 0.4, "effective_polar_frequency_11_33_per_cm": [709, 674], "ions'_part_of_the_permittivity_33": {"linear": 4.59, "between fields of ±1 MV/cm": 4.59}, "with_the_ions_clamped": {"e33_C_per_m2": -0.51, "C33_GPa": 521}, "ions'_part_of_e33_C_per_m2": {"linear": 1.88, "between strains of ±0.5%": 1.88}}}}, "changes": {"from": "AlN with B on 25% of the cation sites, stress-free", "the wurtzite phase's static permittivity along c": {"r²SCAN+rVV10": -2.86, "r²SCAN": -2.6, "PBEsol": -2.98, "LDA": -3.66, "HSE06": -2.08, "methods_agree_on_the_sign": "yes"}, "the wurtzite phase's e33, in C/m²": {"r²SCAN+rVV10": 0.31, "r²SCAN": 0.33, "PBEsol": 0.27, "LDA": 0.33, "HSE06": 0.24, "methods_agree_on_the_sign": "yes"}, "the wurtzite phase's d33 with its plane clamped, in pm/V": {"r²SCAN+rVV10": 0.68, "r²SCAN": 0.74, "PBEsol": 0.65, "LDA": 0.74, "HSE06": 0.56, "methods_agree_on_the_sign": "yes"}, "the wurtzite phase's thickness coupling kt², in %": {"r²SCAN+rVV10": 2.8, "r²SCAN": 2.7, "PBEsol": 2.8, "LDA": 3.3, "HSE06": 2.4, "methods_agree_on_the_sign": "yes"}, "the wurtzite phase's C33, in GPa": {"r²SCAN+rVV10": 12, "r²SCAN": 12, "PBEsol": 6, "LDA": 7, "HSE06": 4, "methods_agree_on_the_sign": "yes"}}, "r²SCAN+rVV10_structure_of_the_wurtzite_phase": {"cell_A": [[9.273, 0.0, 0.0], [0.0, 10.707, 0.0], [0.0, 0.0, 9.447]], "fractional_positions": {"B": "0.0550 0.0354 0.0170; 0.2337 0.2849 0.0175; 0.9450 0.5354 0.0170; 0.1510 0.6866 0.0166; 0.3179 0.9523 0.0152; 0.4853 0.2802 0.0144; 0.2819 0.5099 0.0161; 0.5146 0.7801 0.0144; 0.7181 0.0099 0.0161; 0.8489 0.1865 0.0166; 0.6821 0.4523 0.0152; 0.7661 0.7849 0.0175", "Al": "0.0143 0.1708 0.2317; 0.1589 0.4215 0.2309; 0.0013 0.9997 0.4949; 0.1708 0.2499 0.4959; 0.0005 0.1653 0.7589; 0.1721 0.4158 0.7592; 0.9856 0.6708 0.2317; 0.1681 0.9093 0.2312; 0.9987 0.4997 0.4949; 0.1648 0.7499 0.4978; 0.9995 0.6653 0.7589; 0.1666 0.9241 0.7583; 0.3395 0.1614 0.2221; 0.4947 0.4183 0.2333; 0.3346 0.0011 0.4936; 0.5025 0.2483 0.4923; 0.3392 0.1716 0.7624; 0.5091 0.4122 0.7570; 0.3312 0.6686 0.2267; 0.5054 0.9183 0.2333; 0.3331 0.5003 0.4951; 0.4975 0.7483 0.4922; 0.3272 0.6629 0.7621; 0.4909 0.9122 0.7570; 0.6688 0.1686 0.2267; 0.8320 0.4093 0.2312; 0.6669 0.0003 0.4951; 0.8353 0.2498 0.4978; 0.6727 0.1629 0.7621; 0.8334 0.4241 0.7583; 0.6605 0.6614 0.2221; 0.8411 0.9215 0.2309; 0.6654 0.5011 0.4936; 0.8293 0.7499 0.4959; 0.6608 0.6716 0.7624; 0.8279 0.9158 0.7592", "N": "0.0130 0.0041 0.1688; 0.1797 0.2566 0.1641; 0.0040 0.1678 0.4301; 0.1646 0.4172 0.4292; 0.9953 0.9992 0.6929; 0.1682 0.2486 0.6958; 0.9873 0.1447 0.9561; 0.2037 0.4076 0.9559; 0.9870 0.5041 0.1688; 0.1568 0.7423 0.1625; 0.9960 0.6678 0.4301; 0.1676 0.9145 0.4294; 0.0047 0.4992 0.6928; 0.1644 0.7541 0.6980; 0.0126 0.6447 0.9561; 0.1762 0.9668 0.9513; 0.3350 0.9915 0.1677; 0.5044 0.2538 0.1699; 0.3354 0.1657 0.4237; 0.4985 0.4168 0.4301; 0.3330 0.0055 0.6912; 0.5075 0.2464 0.6900; 0.3559 0.2152 0.9560; 0.5600 0.3849 0.9487; 0.3280 0.5010 0.1692; 0.4956 0.7537 0.1700; 0.3296 0.6667 0.4269; 0.5015 0.9168 0.4301; 0.3390 0.4969 0.6934; 0.4926 0.7464 0.6899; 0.2850 0.6368 0.9553; 0.4399 0.8848 0.9487; 0.6720 0.0011 0.1692; 0.8431 0.2423 0.1625; 0.6704 0.1667 0.4268; 0.8325 0.4145 0.4294; 0.6610 0.9969 0.6934; 0.8356 0.2541 0.6980; 0.7150 0.1369 0.9553; 0.8239 0.4667 0.9514; 0.6650 0.4915 0.1678; 0.8203 0.7567 0.1641; 0.6646 0.6657 0.4237; 0.8354 0.9172 0.4292; 0.6670 0.5055 0.6912; 0.8318 0.7486 0.6957; 0.6441 0.7152 0.9559; 0.7961 0.9076 0.9559"}}, "run_times": ["one phase's search with PET-MAD, and its r²SCAN+rVV10 relaxations in our DFT code, 2 runs (96 atoms): 195 to 256 s each on 8 vCPUs (AMD EPYC).", "r²SCAN+rVV10 relaxations and responses to fields and strains, for 1 phase, in our DFT code (96 atoms): 665 s on 16 vCPUs (AMD EPYC).", "the phases relaxed again in r²SCAN, in our DFT code, with steps from PET-MAD (96 atoms): 59 s on 8 vCPUs (AMD EPYC).", "r²SCAN relaxations and responses to fields and strains, for 1 phase, in our DFT code (96 atoms): 462 s on 16 vCPUs (AMD EPYC).", "the phases relaxed again in PBEsol, in our DFT code, with steps from PET-MAD (96 atoms): 39 s on 8 vCPUs (AMD EPYC).", "PBEsol relaxations and responses to fields and strains, for 1 phase, in our DFT code (96 atoms): 400 s on 16 vCPUs (AMD EPYC).", "the phases relaxed again in LDA, in our DFT code, with steps from PET-MAD (96 atoms): 50 s on 8 vCPUs (AMD EPYC).", "LDA relaxations and responses to fields and strains, for 1 phase, in our DFT code (96 atoms): 421 s on 16 vCPUs (AMD EPYC).", "HSE06 relaxations and responses to fields and strains, for 1 phase, in our DFT code (96 atoms): 108 s on one H200."]}